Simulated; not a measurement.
{"formula": "Mn6FeRu", "space_group": "Cmmm", "property": "magnetic ground state among collinear orders", "method": {"name": "r²SCAN", "program": "dft", "known_error": "On metals of V to Ni other than oxides and halides in our tests, it told rightly whether a magnet has a net moment or is an antiferromagnet in 82 of 96, made strong magnets' net moments 14% too large on average, and gave moments to 13 of 22 that have no magnetic order. Its competing phases and elements may have used any of our builds. Put on one zero, their energies agreed within 0.13 meV per atom in nine of ten, but about one magnetic run in fifty ended in another state."}, "notes": ["The moments are spins alone, and a site's is that within a sphere whose radius is about 0.4 of its atom's shortest bond.", "A label such as Mn1 counts that element's sites, in the structure's order.", "Moments that are too large can reverse the polarisation's sign, as they do in iron.", "r²SCAN puts the magnetic metals Cr, Fe and Co too low in energy beside many of their compounds, so one that has been made can seem unstable, most of all where that element is among its competing phases.", "In our tests r²SCAN made most magnetic metals' net moments too large, a few by over half. A weak moment can be several times too large, and even a large one may not be real.", "r²SCAN's large moments on Mn made several metals' volumes over 5% too large in our tests."], "caution": "Some of these results are doubtful; see the notes after them.", "structure": {"cell": {"a": 7.094, "b": 7.851, "c": 3.92}, "sites": [["Mn", "4e", 0.25, 0.25, 0], ["Mn", "4h", 0.2479, 0, 0.5], ["Mn", "4j", 0, 0.2529, 0.5], ["Fe", "2a", 0, 0, 0], ["Ru", "2b", 0.5, 0, 0]], "relaxed_in": "r²SCAN", "starting_structure": "a calculated one from the Alexandria database"}, "values": {"magnetic_order": "ferrimagnetic", "kind_of_order_is_decided_in_this_method": true, "net_moment_μB_per_formula_unit": 9.61, "magnetisation_T": 1.03, "site_moments_μB": {"Mn1": 3.55, "Mn2": 3.54, "Mn3": -3.71, "Fe": 2.64, "Ru": 0.33}, "spin_polarisation_at_fermi_level_percent": -48, "list_of_orders": [{"order": "the ground state's order (spins opposed in none of the Fe–Mn2 pairs at 2.63 Å, all of the Mn1–Mn3 pairs at 2.64 Å and all of the Mn2–Mn3 pairs at 2.65 Å)", "energy_meV_per_magnetic_atom": -308}, {"order": "spins opposed in none of the Fe–Mn2 pairs at 2.63 Å, all of the Mn1–Mn3 pairs at 2.64 Å and none of the Mn2–Mn3 pairs at 2.65 Å", "energy_meV_per_magnetic_atom": -256}, {"order": "spins opposed in all of the Fe–Mn2 pairs at 2.63 Å, all of the Mn1–Mn3 pairs at 2.64 Å and all of the Mn2–Mn3 pairs at 2.65 Å (1.9 μB on Fe)", "energy_meV_per_magnetic_atom": -253}, {"order": "parallel spins", "energy_meV_per_magnetic_atom": 0}, {"order": "Fe opposed to Mn (spins opposed in all of the Fe–Mn2 pairs at 2.63 Å, none of the Mn1–Mn3 pairs at 2.64 Å and none of the Mn2–Mn3 pairs at 2.65 Å)", "energy_meV_per_magnetic_atom": 79}]}, "ground_state": {"method": "r²SCAN", "program": "dft", "energy_above_hull_meV_per_atom": 15}, "notes_on_the_results": {"notes": ["By their coarse meshes of k-points, the list's energies can be several meV off.", "The polarisation is averaged over about 0.1 eV, and is negative since it favours the minority spin.", "Spins are opposed in all of the Mn1–Mn3 pairs at 2.64 Å and in none of the Fe–Mn1 pairs at 2.65 Å.", "This is the lowest state found from 46 collinear starts. The list's distances and energies, per Mn or Fe atom, are from rougher runs with fewer k-points, on one structure close to the final one. With the two compared states relaxed and with the full k-points, this state lies 283 meV per Mn or Fe atom below parallel spins. The list leaves out further states, from −248 up.", "By our own fit to the orders' energies, the couplings compete. So a non-collinear order, which this search leaves out, may be lower."]}}